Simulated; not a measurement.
{"film": "amorphous In–Zn oxide (In:Zn = 5:1)", "defect": "an oxygen vacancy", "method": "Plane-wave PAW DFT in VASP 6.6.1, with the potentials In_d, Ga_d_GW, Zn, O and H, at 450 eV, in a periodic amorphous cell of about 72 metal atoms, made self-consistent at the one k-point (¼, ¼, ¼). Each run begins with a rough one in PBEsol, which in a charged cell gives a BRMIX warning, as it starts from neutral atoms. Every run is a single point at a structure that r²SCAN relaxed in our DFT code, in a cell that a learned potential had quenched. A defect's structure is a minimum from a search about one site. It needn't be the lowest there, nor its charge the stable one. The cell has one defect for about 100 O, and a uniform background cancels any charge. Its O are matched to the perfect film's by the least movement, which also names any vacant site, and a distance from the defect is from the nearest of that site and its H. r²SCAN and LAK are meta-GGAs, and HSE06 is a screened hybrid. A hyperfine coupling, as ESR or ENDOR sees it, is between the cell's one unpaired electron and a nucleus, with the atoms at rest, scalar relativity and no spin–orbit coupling. It has an isotropic (Fermi contact) part and a dipolar one, and its principal values include both. The core's polarisation is included for O, and left out for the metals. The nuclear g-factors are 5.586 for ¹H, −0.758 for ¹⁷O, 1.231 for ¹¹⁵In, 1.344 for ⁶⁹Ga and 0.350 for ⁶⁷Zn, from PySCF's table. An atom's spin is that within its own sphere, so the atoms' spins add up to less than one, and H's small sphere holds only about 37% of a neutral H atom's. The spread is the share of the atoms over which the spin lies, by the participation ratio of their spins' sizes. The pattern's standard deviation is that in field of all the ESR lines together, resolved splittings included, from the couplings of all the cell's In, Ga and H, taken as those isotopes, over all directions, at a g of 2 and in a much greater field. It isn't one line's width, and where one nucleus gives most of it, ESR may see separate lines. In, Ga and Zn count as bonded to O within 2.65, 2.35 and 2.5 Å, and to H within 2.45, 2.2 and 2.25, and H to O within 1.3.", "film's_making": "The film is modelled by 7 cubic, periodic and stoichiometric cells of 174 atoms, with no surface and no hydrogen of their own. A learned potential cooled each from a melt, at 30 K/ps from 1,900 to 700 K, at no pressure. Most compositions were cooled more slowly, but those like this one then tend to crystallise. 1 more of this film's cells was dropped for beginning to crystallise. r²SCAN relaxed the cells to zero pressure, though a cube keeps a shear stress of about 1 GPa, and aged them: it put a vacancy (neutral, and +2) or a proton at each O, or a hydride beside each metal atom, relaxed, undid that and relaxed again, and kept any form that was over 0.04 eV lower with no O–O or metal–metal bond. A wider search can still find lower ones. A sputtered or ALD film isn't made so, and its structure may differ.", "known_errors": "Such a form is almost never the stable one, and many sites have none. Of about 2,100, 99% lay over the mean of the two neighbouring charges in HSE06, and a neutral H atom by 1.7 to 3.2 eV. In eight small radicals in r²SCAN, each element's largest principal values were on average within 3% of those of PySCF with all electrons. In another, whose spin lies in a p orbital of O, r²SCAN's isotropic part there was 50% too large, and HSE06's 4%. At a Zn with spin in its d shell, the core's term that is left out can exceed the isotropic coupling. In six defects' cells in r²SCAN, four k-points moved the largest isotropic coupling by at most 3%, though in three the gap closed, so a larger cell, which wasn't tried, might not hold the electron so. LAK's and HSE06's values are at r²SCAN's structure, and would differ at their own. No second code has repeated a film.", "lab_check": "Against the largest principal values at ten nuclei, of interstitial Zn in ZnSe, H in CaF₂, muonium in MgO and the radicals ZnH, GaO and InO, HSE06's median miss was 5%, with eight within 30%, which passes our bars of 15% and three quarters. r²SCAN's was 5%, and LAK's 6%. But the only Ga and In among them, in GaO and InO, were 46 and 68% too small in HSE06, 30 and 44% in r²SCAN, and 10 and 12% in LAK. We found no measured coupling of a vacancy, or in a film.", "series": "Hyperfine couplings: oxygen vacancies in amorphous In–Zn oxide (In:Zn = 5:1)", "cell": {"name": "cell 2, site 88", "atoms_with_no_defect": "In60 Zn12 O102", "side_Å": 13.31, "film's_density_g/cm³": 6.63}, "charge": "+1", "metals_about_the_vacant_site_in_the_perfect_film": "InZn2", "atoms_within_4_Å_of_the_defect_or_described_below,_by_their_numbers_in_this_cell,_xyz_in_Å": "the vacant site: 0.00 0.00 0.00; In 48: 1.47 -0.14 0.90; Zn 64: -0.60 1.97 0.02; Zn 66: -1.60 -0.26 -2.12; O 76: -1.47 -1.98 -1.24; O 129: 0.88 -1.69 2.14; O 82: 2.67 -0.81 -0.63; O 75: -2.27 1.64 0.93; O 95: 0.25 -0.34 -3.09; O 128: -0.18 2.84 -1.64; O 133: -2.01 -1.93 1.74; O 123: -2.75 1.28 -1.88; In 16: -0.70 -1.15 3.31; In 22: 2.41 -0.49 -2.62; O 79: 0.09 3.44 1.10; O 101: 3.09 0.46 2.00; In 18: -1.43 -3.41 0.31; In 55: -3.38 -0.37 1.58; O 161: -2.08 0.43 3.32; In 27: 1.84 -3.47 2.80; In 44: 4.23 -2.13 -0.03", "electrons": "one more than O²⁻, OH⁻, H⁻ and H₂ need", "spin's_spread": {"r²SCAN": 0.039, "LAK": 0.038, "HSE06": 0.031}, "atom_with_the_most_spin_in_its_sphere": {"r²SCAN": "In 48", "LAK": "In 48", "HSE06": "In 48"}, "nuclei,_which_are_any_H_and_the_atoms_with_the_most_spin_or_contact_density": [{"nucleus": "¹¹⁵In of atom 48", "neighbours": "O at 2.04, 2.06 and 2.07 Å; nearest metal Zn at 3.09 Å", "from_the_defect_Å": 1.73, "in_the_perfect_film": "O at 2.04, 2.07, 2.07, 2.07 and 2.35 Å; nearest metal In at 3.17 Å", "moved_from_there_Å": 0.65, "spin_in_s,_p_and_d": {"r²SCAN": "0.111 0.104 -0.001", "LAK": "0.119 0.110 -0.005", "HSE06": "0.132 0.106 0.002"}, "isotropic_coupling_MHz": {"r²SCAN": 3352, "LAK": 3474, "HSE06": 3637}, "principal_values_MHz": {"r²SCAN": [3247, 3249, 3560], "LAK": [3364, 3366, 3692], "HSE06": [3522, 3524, 3864]}}, {"nucleus": "¹⁷O of atom 129", "neighbours_(and_how_many_O_each_metal_has)": "In at 2.04 Å (5 O), In at 2.07 Å (3 O), In at 2.13 Å (5 O)", "from_the_defect_Å": 2.86, "in_the_perfect_film": "In at 2.00 Å (5 O), In at 2.07 Å (5 O), In at 2.09 Å (5 O)", "moved_from_there_Å": 0.62, "spin_in_s,_p_and_d": {"r²SCAN": "0.005 0.051 0.000", "LAK": "0.005 0.055 0.000", "HSE06": "0.005 0.052 0.000"}, "isotropic_coupling_MHz": {"r²SCAN": -40.1, "LAK": -41.4, "HSE06": -41.4}, "principal_values_MHz": {"r²SCAN": [-30.0, -30.3, -60.2], "LAK": [-31.5, -31.9, -60.9], "HSE06": [-30.8, -31.4, -62.1]}}, {"nucleus": "¹⁷O of atom 101", "neighbours_(and_how_many_O_each_metal_has)": "Zn at 1.88 Å (4 O), Zn at 1.90 Å (4 O), In at 2.04 Å (3 O)", "from_the_defect_Å": 3.71, "in_the_perfect_film": "Zn at 1.87 Å (4 O), Zn at 1.88 Å (4 O), In at 2.07 Å (5 O)", "moved_from_there_Å": 0.19, "spin_in_s,_p_and_d": {"r²SCAN": "0.003 0.055 0.000", "LAK": "0.003 0.057 0.000", "HSE06": "0.003 0.051 0.000"}, "isotropic_coupling_MHz": {"r²SCAN": -24.8, "LAK": -27.7, "HSE06": -25.1}, "principal_values_MHz": {"r²SCAN": [-13.4, -14.0, -47.0], "LAK": [-16.8, -17.4, -48.8], "HSE06": [-14.4, -14.9, -46.1]}}, {"nucleus": "⁶⁷Zn of atom 64", "neighbours": "O at 1.92, 1.93 and 1.95 Å; nearest metal In at 2.92 Å", "from_the_defect_Å": 2.06, "in_the_perfect_film": "O at 1.86, 1.99, 1.99 and 2.05 Å; nearest metal Zn at 2.77 Å", "moved_from_there_Å": 0.26, "spin_in_s,_p_and_d": {"r²SCAN": "0.008 0.026 0.019", "LAK": "0.006 0.025 0.020", "HSE06": "0.010 0.028 0.014"}, "isotropic_coupling_MHz": {"r²SCAN": 31.5, "LAK": 22.5, "HSE06": 39.9}, "principal_values_MHz": {"r²SCAN": [22.8, 26.7, 45.1], "LAK": [13.1, 17.3, 37.0], "HSE06": [31.5, 34.7, 53.3]}}, {"nucleus": "¹¹⁵In of atom 27", "neighbours": "O at 2.09, 2.11, 2.13, 2.13 and 2.16 Å; nearest metal In at 3.28 Å", "from_the_defect_Å": 4.83, "in_the_perfect_film": "O at 2.08, 2.09, 2.09, 2.18 and 2.19 Å; nearest metal In at 3.36 Å", "moved_from_there_Å": 0.15, "spin_in_s,_p_and_d": {"r²SCAN": "0.004 0.003 0.002", "LAK": "0.003 0.003 0.002", "HSE06": "0.004 0.003 0.002"}, "isotropic_coupling_MHz": {"r²SCAN": 103, "LAK": 93, "HSE06": 94}, "principal_values_MHz": {"r²SCAN": [99, 99, 112], "LAK": [88, 88, 102], "HSE06": [90, 90, 103]}}, {"nucleus": "¹¹⁵In of atom 44", "neighbours": "O at 2.12, 2.13, 2.13, 2.15 and 2.18 Å; nearest metal Zn at 2.98 Å", "from_the_defect_Å": 4.74, "in_the_perfect_film": "O at 2.10, 2.11, 2.14, 2.15 and 2.20 Å; nearest metal Zn at 2.95 Å", "moved_from_there_Å": 0.15, "spin_in_s,_p_and_d": {"r²SCAN": "0.002 0.002 0.001", "LAK": "0.002 0.002 0.001", "HSE06": "0.002 0.002 0.001"}, "isotropic_coupling_MHz": {"r²SCAN": 72.4, "LAK": 62.4, "HSE06": 66.3}, "principal_values_MHz": {"r²SCAN": [69.7, 70.0, 77.6], "LAK": [59.4, 59.6, 68.2], "HSE06": [63.5, 63.6, 71.7]}}], "ESR_pattern's_standard_deviation_mT": {"whole": {"r²SCAN": 344.6, "LAK": 357.0, "HSE06": 373.7}, "without_the_nucleus_that_adds_most": {"r²SCAN": 13.7, "LAK": 12.3, "HSE06": 12.6}}, "run_times": ["r²SCAN single point with spin, and hyperfine couplings, in VASP (173 atoms): 2,572 s on 16 vCPUs (AMD EPYC).", "LAK single point with spin, and hyperfine couplings, in VASP (173 atoms): 2,649 s on 16 vCPUs (Intel Xeon).", "HSE06 single point with spin, and hyperfine couplings, in VASP (173 atoms): 2,788 s on 32 vCPUs (Intel Xeon)."]}